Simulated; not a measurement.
{"formula": "Cs2NaTlBr6", "space_group": "Fm-3m", "property": "refractive index and optical absorption", "method": {"name": "r²SCAN+rVV10 by independent particles, moved to HSE06's gap, without excitons, local fields, phonons or spin–orbit coupling", "program": "dft", "known_error": "In our tests on 54 crystals with direct gaps over 1.2 eV, it missed the refractive index measured below the gap by 3% on average, while Abbe numbers were about a quarter too high, and absorption near the edge was often only half the measured."}, "notes": ["If p, d or f levels of Tl form a band edge, spin–orbit coupling mixes them, which can brighten a weak or forbidden transition, though not one that parity forbids.", "The onsets share the error of HSE06's gap. In our tests on 150 semiconductors to which it gave 1 to 4 eV, HSE06 missed the measured gap by 0.3 eV on average, and was up to about 1 eV too narrow in ionic ones.", "The remaining notes are on the crystal's structure and ground state.", "The gap of a halide in r²SCAN+rVV10 is typically 25 to 35% too narrow, by our tests."], "caution": "Some of these results are doubtful; see the notes after them.", "structure": {"cell": {"a": 11.157}, "sites": [["Cs", "8c", 0.25, 0.25, 0.25], ["Na", "4a", 0, 0, 0], ["Tl", "4b", 0.5, 0.5, 0.5], ["Br", "24e", 0.2546, 0, 0]], "relaxed_in": "r²SCAN+rVV10", "starting_structure": "a calculated one from the Materials Project"}, "values": {"refractive_index_at_long_wavelengths": 1.9, "electronic_permittivity": 3.62, "refractive_index_at_589_nm": 2.05, "abbe_number": null, "onset_of_direct_absorption_at_1_per_μm_eV": 2.29, "onset_above_band_gap_eV": 0.35, "onset_of_direct_absorption_at_10_per_μm_eV": 3.13, "direct_absorption_at_589_nm_per_μm": 0, "efficiency_of_an_ideal_solar_cell_0.5_μm_thick_by_direct_absorption_percent": 13.7}, "ground_state": {"method": "r²SCAN+rVV10", "program": "dft", "energy_above_hull_meV_per_atom": 9, "magnetic_order": "none"}, "notes_on_the_results": {"notes": ["Every transition is moved up by 0.65 eV, which makes the least direct gap 1.93 eV, as in HSE06. That is also its band gap.", "The transition across r²SCAN+rVV10's least direct gap, at Γ, is forbidden or nearly so: its Kane energy 2|p|²/m is under 0.01 eV. The first transition at that point whose mean Kane energy is 1 eV or more lies 0.35 eV higher.", "Direct absorption that is under 1 per μm, but can still matter in a thick piece, begins at the least direct gap of 1.93 eV.", "Up to 9 eV, the mean ε₂, smoothed by 0.1 eV, has peaks of 1.5 at 3.3 eV, 3.6 at 5.2 eV and 4.7 at 8.2 eV.", "The index rises by 0.1137 from 656 to 486 nm, for an Abbe number of 9.3, which doesn't count, since the crystal absorbs at or near those wavelengths.", "Sunlight (AM1.5G) offers 16.2 mA/cm² above the band gap of 1.93 eV, of which a film 500 nm thick on a mirror, with no reflection at its front, absorbs 9.2. With only the radiative loss of a perfect absorber with that gap, a film's efficiency would be 13.7%.", "Spin–orbit coupling, which is left out, narrows the least direct gap by 0.11 eV, and may move the onsets by as much."]}, "run_times": {"this_property": ["HSE06 single point (10 atoms, 4×4×4 k-mesh): 35 s on 16 vCPUs (Intel Xeon).", "r²SCAN+rVV10 single point with independent-particle optics (10 atoms, 4×4×4 k-mesh, 101 bands, k·p interpolation between the k-points): 34 s on 4 vCPUs (Intel Xeon).", "r²SCAN+rVV10 single point with independent-particle optics (10 atoms, 4×4×4 k-mesh, 1 k-point for the optics, 18 empty bands): 22 s on 4 vCPUs (Intel Xeon).", "Together these used 13 vCPU-minutes."]}}